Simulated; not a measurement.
{"formula": "BiBO3", "space_group": "Pna2_1", "property": "refractive index and optical absorption", "method": {"name": "r²SCAN with spin–orbit coupling, by independent particles, with the shift that would give HSE06's gap without the coupling, and without excitons, local fields or phonons", "program": "dft", "known_error": "In our tests it missed 15 measured gaps of compounds of Tl, Pb or Bi by 0.4 eV on average, mostly too low, and eight refractive indices were 4% too high."}, "notes": ["Each transition is smeared by 0.1 eV, which limits how well an onset is placed.", "Local fields, which are strong in a molecule or a molecular ion, would lower the index most along its bonds, and can halve the birefringence.", "The remaining notes are on the crystal's structure and ground state.", "With spin–orbit coupling a gap in r²SCAN is usually too narrow, so it needn't be nearer the real one than the gap without."], "caution": "The crystal's structure or ground state is in some doubt; see the notes after the results.", "values": {"refractive_index_at_long_wavelengths": 2.14, "electronic_permittivity": 4.58, "refractive_index_at_589_nm": 2.22, "refractive_index_at_589_nm_by_polarisation": {"along a": 2.14, "along b": 2.24, "along c": 2.27}, "birefringence_at_long_wavelengths": 0.106, "birefringence_at_589_nm": 0.133, "abbe_number": 19, "onset_of_direct_absorption_at_1_per_μm_eV": 3.86, "onset_above_band_gap_eV": 0.04, "onset_of_direct_absorption_at_10_per_μm_eV": 4.17, "direct_absorption_at_589_nm_per_μm": 0, "efficiency_of_an_ideal_solar_cell_0.5_μm_thick_by_direct_absorption_percent": 0.1}, "structure": {"cell": {"a": 6.281, "b": 5.394, "c": 7.496}, "sites": [["Bi", "4a", 0.1557, 0.0612, 0], ["B", "4a", 0.1199, 0.5655, 0.1742], ["O", "4a", 0.0196, 0.414, 0.5362], ["O", "4a", 0.1507, 0.7607, 0.2919], ["O", "4a", 0.2529, 0.3624, 0.1916]], "relaxed_in": "r²SCAN", "starting_structure": "a calculated one from the Alexandria database"}, "ground_state": {"method": "r²SCAN", "program": "dft", "energy_above_hull_meV_per_atom": 45, "magnetic_order": "none"}, "notes_on_the_results": {"notes": ["Every transition is moved up by 0.68 eV, which without the coupling would make the least direct gap 4.88 eV, as in HSE06. The coupling narrows r²SCAN's least direct gap by 1.01 eV, to 3.18 eV, which the shift makes 3.86 eV. It narrows r²SCAN's band gap by 1.00 eV, and the same change turns the 4.82 eV in HSE06 into 3.82 eV.", "Some polarisation reaches 1 per μm at 3.86 eV, and at 4.04 eV all of them do, a spread of 0.17 eV. By axis, it is first reached at 4.04 eV along a, 3.86 eV along b and 3.86 eV along c.", "Up to 11 eV, the mean ε₂, smoothed by 0.1 eV, has peaks of 5.0 at 5.5 eV, 4.8 at 6.9 eV and 4.9 at 8.0 eV.", "Without the coupling, by the same functional and shift, absorption would reach 1 per μm at 4.88 eV, which is 0.06 eV above its band gap of 4.82 eV; the spread between polarisations would be 0.11 eV; the index at 589 nm would be 2.14; the Abbe number would be 26.1; a film's efficiency would be 0.0%.", "The remaining notes are on the crystal's structure and ground state.", "Another structure of this formula, a measured one (COD 7209481) in space group P2_1/c, lies 45 meV per atom below the crystal.", "Without spin–orbit coupling, a wide gap in r²SCAN of an oxide of Bi is typically within about 10% of the measured edge of absorption."]}, "run_times": {"this_property": ["r²SCAN single point (20 atoms, 36 k-points): 10 s on 4 vCPUs (AMD EPYC).", "HSE06 single point with band energies (20 atoms, 24 k-points, bands at 7 k-points): 18 s on 16 vCPUs (AMD EPYC).", "r²SCAN+SOC single point with band energies (20 atoms, 36 k-points, with a search for the band edges over many further k-points): 25 s on 16 vCPUs (Intel Xeon).", "r²SCAN+SOC single point with independent-particle optics (20 atoms, 96 k-points, 2,592-point k-mesh for the optics, 258 bands): 17 min on 16 vCPUs (AMD EPYC).", "r²SCAN single point with independent-particle optics (20 atoms, 96 k-points, 2,592-point k-mesh for the optics, 129 bands): 2.5 min on 16 vCPUs (AMD EPYC).", "r²SCAN single point with independent-particle optics (20 atoms, 72 k-points, 36-point k-mesh for the optics, 129 bands, k·p interpolation between the k-points): 71 s on 4 vCPUs (AMD EPYC).", "Together these used 5.5 vCPU-hours."]}}